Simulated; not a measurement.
{"formula": "EuAgP", "space_group": "P6_3/mmc", "property": "optical response and colour of a metal", "method": {"name": "r²SCAN", "program": "dft", "known_error": "In our tests on 21 metals, its reflectance near 633 nm missed the measured one by 4 percentage points in the median, but by 19 to 28 in copper, TiN and AuAl₂, and in an earlier test by 38 in VN."}, "notes": ["The spectrum is that of independent particles, without local fields or spin–orbit coupling. The free electrons' damping isn't calculated, but taken as 0.1 eV. The transitions between bands are smeared by 0.1 eV, and their lifetimes, which would smooth peaks and dips, are left out.", "A reflectance is a flat surface's at normal incidence, and the colour is that of its mirror reflection in daylight. They and ε are means over polarisations. The film is free-standing and has that mean ε, and the sunlight is AM1.5G. The sphere is far smaller than the wavelength, and a value for a range is a mean over photon energy.", "r²SCAN puts the filled d bands of Ag too high, so any transitions from them begin too low, in a true metal by some tenths of an eV. These are the figures of the magnetic order that is given, and can change much with that order. The plasma energy and colour can be far off if the moments are false. r²SCAN misplaces the f levels of Eu, so the transitions from or to them are unreliable.", "The remaining notes are on the crystal's structure and ground state.", "r²SCAN can make the volume of a compound of divalent Eu 5% too small.", "r²SCAN can choose the wrong magnetic order in a metal."], "caution": "Some of these results are doubtful; see the notes after them.", "values": {"unscreened_plasma_energy_of_free_electrons_eV": null, "polarisation_of_plasmon_and_onset": "none, as they are those of the mean ε", "lowest_plasmon_eV": null, "interband_onset_eV": null, "reflectance_percent": {"450 nm": 48, "550 nm": 42, "633 nm": 36, "650 nm": 35}, "permittivity_at_633_nm": {"ε1": 15, "ε2": 4.4}, "interband_ε2": {"0.5 eV": 15, "0.75 eV": 12, "1 eV": 6.7, "1.25 eV": 4.0, "1.5 eV": 3.2, "2 eV": 4.6, "3 eV": 16, "5 eV": 8.2}, "colour_CIELAB": {"L*": 70, "a*": -3, "b*": -7, "C*": 8}, "sunlight_absorbed_by_an_opaque_piece_percent": 64, "daylight_through_a_10_nm_film_percent": 34, "width_of_hyperbolic_range_eV": 0.0, "absorption_of_a_small_sphere_in_water_um2_per_um3": {"400 to 700 nm": 7.9, "700 to 1350 nm": 3.4}, "mean_interband_ε2_from_800_to_2500_nm": 7.8}, "structure": {"cell": {"a": 4.375, "c": 8.009}, "sites": [["Eu", "2a", 0, 0, 0], ["Ag", "2c", "1/3", "2/3", 0.25], ["P", "2d", "1/3", "2/3", 0.75]], "relaxed_in": "r²SCAN", "starting_structure": "a measured one from the Crystallography Open Database"}, "ground_state": {"method": "r²SCAN", "program": "dft", "energy_above_hull_meV_per_atom": 0, "magnetic_order": "ferromagnetic"}, "notes_on_the_results": {"notes": ["In this method it is a semimetal, whose few free carriers depend on how the Fermi level is smeared. Their plasma energy comes out about 1.2 eV (1.4 across c and 0.6 along c), which is too rough to count as a value, and the plasmon gets none either.", "Up to 8 eV, the mean ε₂ of the transitions between bands has local peaks of 15 at 0.5 eV and 19 at 2.8 eV. It is already over 1 at 0.3 eV, the lowest energy that is looked at, so no onset is given.", "At 633 nm, depending on the polarisation, it reflects 37% across c and 33% along c, a contrast of 4 points.", "Between 0.5 and 5 eV, a small sphere of it in water absorbs with its most prominent peak at 0.96 eV, where its cross-section for each volume is 5.2 μm² per μm³ and ε is 4.5 + 8.0i for the polarisation that absorbs most. By 5 eV that cross-section has risen further, to 53. The sphere's plasmon needs ε₁ near −3.5 and a small ε₂.", "From 6.12 eV to 7.58 eV, ε₁ is negative for one polarisation and positive for another, and that is the widest of several such stretches. But to count as hyperbolic it has to be larger in size than ε₂ in both, and no such range is 0.05 eV wide. Within that stretch it comes nearest at 6.51 eV, where ε is −1.4 + 5.8i across c and 0.97 + 4.0i along c.", "The remaining notes are on the crystal's structure and ground state.", "r²SCAN puts europium's filled 4f states too high, which often closes a gap, and then makes its magnetic order unreliable. In that functional the crystal's electrons nearly fill whole bands, so the real one may well be a semiconductor."]}, "run_times": {"this_property": ["r²SCAN single point with independent-particle optics (6 atoms, 726 k-points, 62 empty bands, spin-polarised): 17 min on 4 vCPUs (AMD EPYC)."]}}